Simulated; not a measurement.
{"formula": "ScTaO4", "space_group": "P2/c", "property": "a calculation that gave no result", "of": {"calculation": "a core-hole calculation", "settings": {"element": "Ta"}}, "method": {"name": "a core-hole calculation, for the crystal as relaxed in r²SCAN", "program": "VASP 6.6.1"}, "notes": ["The remaining notes are on the crystal's structure and ground state.", "In a wide-gap oxide of Ti, V, Nb, Ta, Mo or W, the gap in r²SCAN is typically 0 to 15% below the measured edge of absorption, by our tests."], "caution": "The crystal's structure or ground state is in some doubt; see the notes after the results.", "structure": {"cell": {"a": 4.807, "b": 5.69, "c": 5.11, "beta": 91.42}, "sites": [["Sc", "2e", 0, 0.1771, 0.25], ["Ta", "2f", 0.5, 0.6778, 0.25], ["O", "4g", 0.2358, 0.1159, 0.5944], ["O", "4g", 0.2824, 0.3932, 0.0646]], "relaxed_in": "r²SCAN", "starting_structure": "a calculated one from the Materials Project"}, "ground_state": {"method": "r²SCAN", "program": "our DFT code", "energy_above_hull_meV_per_atom": 0, "magnetic_order": "none"}, "notes_on_the_results": {"notes": ["The electrons did not reach self-consistency.", "The remaining notes are on the crystal's structure and ground state.", "Learned potentials relaxed some other structures of this formula and put them higher, and DFT didn't calculate them, so one may still be lower."]}, "run_times": {"this_calculation": ["VASP, r²SCAN ground state with its core levels (12 atoms, 300 k-points): 1.7 min on 16 vCPUs (AMD EPYC).", "VASP, r²SCAN ΔSCF core-level binding energy from a ground state and a core-hole run, with its SCF unconverged (48 atoms, 2×2×2 k-mesh): 51 min on 16 vCPUs (Intel Xeon).", "Together these used 14 vCPU-hours."]}}